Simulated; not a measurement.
{"material": "amorphous SiO₂/largely crystalline HfO₂ with an oxide layer of 75% Ti and 25% V", "family": "dipole layers between amorphous silica and largely crystalline hafnia", "design": {"dopant": "V", "codopant": "Ti", "share": 75}, "added_cations_1e14_per_cm2": {"Ti": 5.44, "V": 1.81}, "method": "Learned potentials made this structure. NEP89 quenched the two films, and PET-MAD relaxed them, and then, with every mass set to 25 u, melted the middle of the stack at 5000 K, held it at 3200 K for 4.5 ps, cooled it to 1400 K in 9 ps and then to 100 K, and relaxed it. r²SCAN at 500 eV (PAW, Γ point, dipole correction) then relaxed it for up to 12 steps, towards 0.12 eV/Å. Atoms tagged 0 stayed where the potentials put them, and those tagged 2 moved as one body. The undoped stacks' and crystalline oxides' values were calculated beforehand in the DFT code, with the same PAW files. A threshold shift is the vacuum step of a blank, which is the same stack with a layer of HfO₂, less this stack's.", "check_against_measurements": "This method missed its check: for six elements, differences between mean shifts were 0.32 V off, where 0.25 was allowed and predicting no change gives 0.44. That supports a large change's direction, and not its size. The other quantities are unchecked. Measured with Ti alone, in other stacks: about +0.25 V for 1 nm of its oxide (Maeng et al., Applied Physics Letters 96, 082905, 2010). No measured shift was compared for V.", "limits": "There is no silicon channel, gate metal or fixed charge, and the layer was put at the interface by hand. The potentials have no explicit long-range electrostatics. PET-MAD's energies favour large dipoles more than r²SCAN's do, so it probably exaggerates differences between layers. The slab's free faces can set its gap. The melt's height is fixed by an assumed volume for each oxide, which the added thickness mostly repeats.", "note": "This is one small glass. Its step scatters from glass to glass by 0.6 to 1.2 V, depending on the layer, so only the mean of many is a prediction. A state's shares are as the DFT code divides it among the atoms, and another division would give other shares.", "zero_of_the_shifts": "The blank only adds HfO₂ to HfO₂, which should shift nothing, yet its vacuum step lies 0.26 ± 0.05 V from that of the stack with no layer, for an unknown cause. So the zero of these shifts is unsure by about that much, and those from the blank were mostly more negative than the measured ones. This layer's mean shift is negative from the blank and positive from the stack with no layer, so the calculation doesn't show which way it moves a threshold.", "threshold_shift_of_all_cells_V": {"mean": -0.18, "standard_error": 0.066, "cells": 126, "mean_from_the_stack_with_no_layer": 0.095}, "r2SCAN": {"vacuum_step_hafnia_less_silica_eV": -0.9, "slab_gap_eV": 2.813, "highest_filled_state_shares": {"O": 0.95, "Si": 0.0, "Hf": 0.05, "V": 0.0, "Ti": 0.0}, "lowest_empty_state_shares": {"O": 0.22, "Si": 0.0, "Hf": 0.02, "V": 0.35, "Ti": 0.41}, "threshold_shift_V": -0.955, "largest_force_left_eV_per_angstrom": 0.051, "dopants": {"Ti": {"effective_coordination_number": 4.34, "oxygen_bond_angstrom": 1.871, "share_of_its_oxygens_on_Si": 0.18, "share_of_its_oxygens_on_Hf": 0.5}, "V": {"effective_coordination_number": 3.92, "oxygen_bond_angstrom": 1.708, "share_of_its_oxygens_on_Si": 0.0, "share_of_its_oxygens_on_Hf": 0.62}}, "Si_O_Si_bridges": 45, "oxygens_on_one_Si": 6, "O_O_bonds": 0}, "structure_from_the_learned_potentials": {"cell_angstrom": [10.5, 10.5, 29.0], "elements": "O O O O O O O O O O Si O O Si O Si O Si Si Si O O Si O Si Si O O O O O O O O O Si Si Si Si O O O O Si Si Si Si O O O O O O Si O Si Si Si O Si Si O O O Si O O O O O O O Hf O O Hf O O O Hf Hf O Hf O Hf Hf Hf Hf O Hf O O Hf O O O Hf Hf Hf O O O O O O O O O O O O Hf Hf O Hf Hf O O O Hf O O Hf O O O O O Hf O O O O O O Hf O O Hf O O O O Hf V O Ti O O V O O O Ti O Ti O O O O O O O Ti O Ti O Ti O", "tags": "0000001010011001100101110011100000010111111100110101001010111010101111111112112222111122112121221122222111122212112212111111212121221221221122221111111111111111111111111", "positions_angstrom": [[5.554, 1.892, 6.184], [6.562, 4.452, 5.676], [10.26, 9.547, 7.622], [0.335, 1.472, 8.74], [4.855, 10.169, 7.549], [3.696, 0.195, 5.208], [0.081, 1.696, 12.698], [0.95, 10.071, 5.295], [0.825, 7.6, 12.236], [6.982, 8.707, 7.65], [5.445, 3.518, 6.478], [2.556, 7.372, 15.686], [4.928, 1.547, 11.083], [2.313, 3.588, 6.112], [0.058, 5.784, 7.887], [3.525, 7.197, 9.589], [6.748, 1.693, 18.02], [0.138, 5.9, 6.273], [1.889, 1.726, 8.344], [4.274, 8.37, 12.233], [4.656, 7.613, 8.454], [2.104, 7.149, 8.823], [2.874, 8.783, 15.0], [8.021, 4.173, 10.029], [2.177, 0.62, 5.668], [10.296, 10.442, 8.95], [7.431, 5.712, 12.152], [2.619, 0.918, 12.265], [8.345, 3.141, 12.527], [8.821, 9.131, 5.591], [3.919, 3.954, 6.02], [5.776, 3.847, 8.068], [0.394, 7.495, 5.923], [2.238, 0.575, 7.276], [6.264, 9.827, 5.408], [5.684, 0.144, 11.175], [7.304, 8.705, 6.036], [3.315, 1.825, 11.129], [0.782, 6.267, 9.204], [1.948, 5.349, 12.561], [8.768, 10.269, 9.505], [6.2, 5.856, 9.866], [3.492, 8.288, 10.807], [2.496, 4.856, 11.11], [7.601, 5.665, 6.118], [6.919, 4.729, 8.872], [8.152, 9.546, 10.83], [5.059, 9.762, 12.362], [7.612, 5.646, 7.741], [3.64, 5.777, 10.391], [9.173, 5.46, 5.672], [3.312, 8.354, 13.494], [2.057, 3.175, 7.66], [10.387, 9.056, 6.079], [0.735, 9.651, 10.092], [5.102, 0.3, 6.064], [6.605, 6.737, 11.159], [5.566, 8.991, 8.414], [1.247, 4.966, 10.058], [0.144, 8.429, 11.023], [8.468, 4.472, 11.637], [7.103, 7.134, 5.581], [5.395, 7.15, 12.198], [1.957, 2.213, 5.246], [0.514, 6.088, 12.846], [1.336, 4.87, 5.762], [5.637, 9.753, 9.822], [9.878, 5.233, 12.003], [3.102, 3.404, 11.36], [10.24, 7.244, 9.969], [2.804, 1.515, 9.63], [7.264, 0.235, 11.481], [3.113, 8.431, 19.653], [1.121, 1.714, 20.101], [0.131, 9.624, 18.431], [1.291, 7.216, 22.26], [1.61, 9.863, 14.954], [1.65, 1.728, 17.352], [8.291, 5.85, 23.735], [10.041, 4.551, 23.364], [4.794, 1.967, 22.263], [4.794, 5.848, 23.732], [9.319, 5.137, 19.24], [8.46, 6.927, 19.939], [9.906, 0.669, 19.631], [8.943, 8.257, 18.234], [6.539, 9.8, 23.362], [6.544, 4.554, 23.362], [8.306, 1.784, 20.162], [6.659, 0.468, 19.68], [6.54, 8.327, 21.97], [10.39, 1.193, 15.039], [1.29, 1.965, 22.264], [9.896, 6.466, 17.679], [1.29, 8.656, 23.785], [8.289, 0.598, 23.739], [6.409, 6.484, 19.314], [5.13, 0.357, 16.795], [10.039, 9.802, 23.363], [3.042, 3.077, 21.978], [10.042, 3.077, 21.976], [8.288, 8.657, 23.782], [4.795, 3.407, 23.789], [0.112, 6.207, 14.414], [3.105, 7.096, 18.242], [4.845, 7.477, 20.187], [9.462, 1.317, 17.667], [4.788, 0.598, 23.734], [10.041, 8.327, 21.972], [3.041, 8.328, 21.972], [5.322, 1.758, 15.116], [8.291, 7.215, 22.257], [2.943, 1.639, 19.213], [5.051, 5.439, 18.208], [4.79, 7.216, 22.258], [3.042, 4.551, 23.365], [2.838, 10.206, 18.909], [1.292, 5.846, 23.733], [3.969, 9.604, 15.862], [5.469, 3.44, 18.648], [7.205, 4.553, 19.357], [9.3, 9.136, 16.252], [0.408, 0.185, 16.63], [0.636, 4.551, 19.598], [8.292, 3.408, 23.789], [7.128, 7.575, 17.851], [10.038, 5.798, 21.777], [4.982, 1.792, 20.086], [8.291, 1.965, 22.264], [1.562, 7.256, 20.177], [1.291, 3.405, 23.792], [3.034, 0.549, 21.778], [5.444, 6.463, 15.444], [3.041, 5.8, 21.778], [10.037, 0.549, 21.779], [2.366, 5.364, 19.375], [4.791, 8.656, 23.786], [6.538, 0.55, 21.778], [3.768, 6.086, 16.578], [5.459, 9.912, 18.535], [1.288, 0.597, 23.737], [6.543, 5.8, 21.775], [6.544, 3.078, 21.975], [3.04, 9.803, 23.363], [5.406, 3.415, 15.289], [9.384, 9.12, 11.773], [9.903, 5.425, 15.969], [7.378, 8.086, 10.68], [2.302, 4.828, 17.38], [7.988, 9.352, 15.019], [3.835, 4.159, 15.623], [8.357, 0.042, 13.868], [3.551, 3.738, 19.482], [1.461, 1.056, 13.733], [9.096, 4.1, 17.502], [8.186, 2.594, 17.011], [6.775, 10.008, 15.946], [8.207, 5.521, 15.33], [2.334, 2.277, 14.672], [8.239, 2.482, 15.275], [0.481, 3.95, 15.721], [6.079, 4.283, 14.003], [8.292, 9.728, 19.533], [9.054, 1.797, 13.679], [6.355, 3.705, 16.725], [2.038, 3.234, 16.235], [7.497, 7.925, 14.234], [6.783, 6.088, 14.381], [4.192, 2.061, 17.576]]}, "structure_after_r2SCAN": {"cell_angstrom": [10.5, 10.5, 29.0], "elements": "O O O O O O O O O O Si O O Si O Si O Si Si Si O O Si O Si Si O O O O O O O O O Si Si Si Si O O O O Si Si Si Si O O O O O O Si O Si Si Si O Si Si O O O Si O O O O O O O Hf O O Hf O O O Hf Hf O Hf O Hf Hf Hf Hf O Hf O O Hf O O O Hf Hf Hf O O O O O O O O O O O O Hf Hf O Hf Hf O O O Hf O O Hf O O O O O Hf O O O O O O Hf O O Hf O O O O Hf V O Ti O O V O O O Ti O Ti O O O O O O O Ti O Ti O Ti O", "tags": "0000001010011001100101110011100000010111111100110101001010111010101111111112112222111122112121221122222111122212112212111111212121221221221122221111111111111111111111111", "positions_angstrom": [[5.554, 1.892, 6.184], [6.562, 4.452, 5.676], [10.26, 9.547, 7.622], [0.335, 1.472, 8.74], [4.855, 10.169, 7.549], [3.696, 0.195, 5.208], [0.018, 1.696, 12.456], [0.95, 10.071, 5.295], [0.843, 7.604, 12.167], [6.982, 8.707, 7.65], [5.445, 3.518, 6.478], [2.381, 7.441, 15.45], [4.966, 1.61, 11.062], [2.313, 3.588, 6.112], [0.058, 5.784, 7.887], [3.508, 7.215, 9.561], [6.57, 1.759, 17.705], [0.138, 5.9, 6.273], [1.889, 1.726, 8.344], [4.285, 8.424, 12.131], [4.656, 7.613, 8.454], [2.096, 7.162, 8.788], [2.742, 8.839, 14.778], [8.046, 4.2, 9.981], [2.177, 0.62, 5.668], [10.296, 10.442, 8.95], [7.464, 5.781, 12.078], [2.624, 0.886, 12.13], [8.306, 3.192, 12.432], [8.821, 9.131, 5.591], [3.919, 3.954, 6.02], [5.776, 3.847, 8.068], [0.394, 7.495, 5.923], [2.238, 0.575, 7.276], [6.264, 9.827, 5.408], [5.699, 0.193, 11.139], [7.304, 8.705, 6.036], [3.35, 1.855, 11.075], [0.782, 6.284, 9.192], [1.935, 5.354, 12.565], [8.764, 10.291, 9.471], [6.176, 5.848, 9.839], [3.498, 8.358, 10.715], [2.494, 4.88, 11.11], [7.601, 5.665, 6.118], [6.919, 4.729, 8.872], [8.142, 9.558, 10.779], [5.076, 9.805, 12.32], [7.612, 5.646, 7.741], [3.624, 5.822, 10.405], [9.173, 5.46, 5.672], [3.254, 8.379, 13.321], [2.057, 3.175, 7.66], [10.387, 9.056, 6.079], [0.736, 9.663, 10.085], [5.102, 0.3, 6.064], [6.607, 6.769, 11.086], [5.566, 8.991, 8.414], [1.252, 4.994, 10.054], [0.128, 8.434, 10.985], [8.476, 4.524, 11.574], [7.103, 7.134, 5.581], [5.396, 7.194, 12.111], [1.957, 2.213, 5.246], [0.503, 6.112, 12.796], [1.336, 4.87, 5.762], [5.638, 9.782, 9.804], [9.891, 5.249, 11.942], [3.096, 3.422, 11.336], [10.222, 7.265, 9.922], [2.863, 1.537, 9.578], [7.278, 0.271, 11.416], [2.922, 8.512, 19.316], [0.937, 1.769, 19.777], [-0.009, 9.668, 18.194], [1.088, 7.282, 21.924], [1.473, 9.899, 14.704], [1.497, 1.803, 17.068], [8.088, 5.917, 23.399], [9.839, 4.618, 23.028], [4.591, 2.033, 21.927], [4.591, 5.914, 23.396], [9.189, 5.196, 19.068], [8.269, 6.996, 19.677], [9.722, 0.724, 19.335], [8.792, 8.3, 17.99], [6.337, 9.866, 23.026], [6.341, 4.621, 23.026], [8.122, 1.86, 19.828], [6.479, 0.532, 19.361], [6.337, 8.394, 21.634], [10.317, 1.25, 14.824], [1.088, 2.032, 21.928], [9.759, 6.497, 17.502], [1.087, 8.722, 23.449], [8.086, 0.664, 23.403], [6.233, 6.544, 19.001], [5.0, 0.463, 16.481], [9.836, 9.868, 23.027], [2.839, 3.143, 21.642], [9.839, 3.144, 21.64], [8.085, 8.723, 23.446], [4.592, 3.474, 23.453], [0.033, 6.28, 14.331], [2.942, 7.173, 17.93], [4.649, 7.536, 19.853], [9.313, 1.33, 17.362], [4.585, 0.664, 23.398], [9.839, 8.393, 21.636], [2.838, 8.395, 21.636], [5.221, 1.838, 14.789], [8.088, 7.282, 21.921], [2.758, 1.71, 18.891], [4.865, 5.507, 17.907], [4.588, 7.282, 21.922], [2.84, 4.618, 23.029], [2.667, 10.284, 18.532], [1.089, 5.913, 23.397], [3.824, 9.684, 15.617], [5.292, 3.508, 18.339], [7.036, 4.624, 19.04], [9.186, 9.158, 16.017], [0.318, 0.213, 16.408], [0.523, 4.619, 19.35], [8.089, 3.475, 23.453], [6.987, 7.635, 17.559], [9.836, 5.865, 21.441], [4.802, 1.849, 19.759], [8.089, 2.031, 21.928], [1.367, 7.336, 19.845], [1.088, 3.471, 23.456], [2.831, 0.616, 21.442], [5.308, 6.556, 15.201], [2.838, 5.867, 21.442], [9.834, 0.615, 21.443], [2.23, 5.446, 19.08], [4.588, 8.722, 23.45], [6.336, 0.616, 21.442], [3.616, 6.145, 16.282], [5.291, 9.992, 18.213], [1.085, 0.663, 23.401], [6.34, 5.866, 21.439], [6.341, 3.144, 21.639], [2.837, 9.869, 23.027], [5.27, 3.499, 14.996], [9.359, 9.106, 11.729], [9.786, 5.442, 15.824], [7.367, 8.109, 10.583], [2.135, 4.89, 17.076], [7.884, 9.385, 14.811], [3.69, 4.243, 15.302], [8.309, 0.075, 13.695], [3.387, 3.799, 19.172], [1.378, 1.082, 13.502], [9.021, 4.117, 17.333], [8.063, 2.656, 16.792], [6.656, 10.062, 15.704], [8.093, 5.579, 15.184], [2.24, 2.335, 14.401], [8.146, 2.529, 15.069], [0.309, 3.944, 15.437], [5.98, 4.379, 13.738], [8.111, 9.792, 19.234], [9.011, 1.82, 13.518], [6.208, 3.799, 16.428], [1.9, 3.297, 15.947], [7.42, 7.964, 13.999], [6.694, 6.16, 14.2], [4.022, 2.158, 17.243]]}, "run_times": ["melt and quench of 2 cells with the learned potential PET-MAD, 64 runs (169 atoms): 1,965 to 6,290 s each on 4 vCPUs (AMD EPYC, Intel Xeon).", "r²SCAN relaxation, 128 runs (169 atoms): 113 to 1,026 s each on 16 vCPUs (AMD EPYC, Intel Xeon).", "HSE06 single point, 4 runs (169 atoms): 698 to 1,092 s each on 16 vCPUs (AMD EPYC, Intel Xeon)."]}